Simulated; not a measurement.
{"formula": "Ti2CoRhAs2", "space_group": "Pm", "property": "elastic stiffness", "method": {"name": "r²SCAN, from the stresses under strains of about 1% with the atoms relaxed, at 0 K", "program": "dft", "known_error": "In our tests of r²SCAN on semiconductors and insulators without moments, the bulk modulus was typically 6% from the measured one (167 crystals), and the shear modulus 4%, mostly too high (57)."}, "notes": ["The constants are the independent ones, in Voigt's notation, with x along a and y in the plane of a and b.", "The first three moduli are a polycrystal's, as Hill's means of Reuss's and Voigt's bounds, and they give the sound speeds and the Debye temperature. The hydrostatic bulk modulus is a single crystal's, in the limit of zero pressure. The minimum conductivity is Cahill's estimate of what vibrations alone would carry in the same solid fully disordered, at high temperature, and isn't the crystal's.", "An elastically stable crystal can still have unstable vibrations.", "The remaining notes are on the crystal's structure and ground state.", "r²SCAN puts the magnetic metals Cr, Fe and Co too low in energy beside many of their compounds, so one that has been made can seem unstable, most of all where that element is among its competing phases."], "values": {"bulk_modulus_GPa": 172, "shear_modulus_GPa": 76.9, "young_modulus_GPa": 201, "poisson_ratio": 0.31, "elastically_stable": true, "elastic_constants_GPa": {"C11": 279, "C12": 123, "C13": 115, "C22": 275, "C23": 115, "C33": 290, "C44": 74.0, "C55": 72.9, "C66": 79.1, "C15": -12.0, "C25": 13.4, "C35": 1.1, "C46": 12.0}, "density_g_per_cm3": 7.24, "hydrostatic_bulk_modulus_GPa": 172, "bulk_modulus_bounds_GPa": [172, 172], "shear_modulus_bounds_GPa": [76.0, 77.9], "universal_anisotropy_index": 0.13, "bulk_over_shear_modulus": 2.24, "young_moduli_along_x_y_z_GPa": [204, 200, 224], "linear_compressibilities_along_x_y_z_per_TPa": [1.92, 1.98, 1.9], "longitudinal_sound_speed_km_per_s": 6.16, "transverse_sound_speed_km_per_s": 3.26, "mean_sound_speed_km_per_s": 3.64, "debye_temperature_K": 434, "minimum_lattice_thermal_conductivity_W_per_m_K": 1.1}, "structure": {"cell": {"a": 7.015, "b": 4.027, "c": 13.42, "beta": 99.64}, "sites": [["Ti", "1a", 0, 0, 0], ["Ti", "1a", 0.2406, 0, 0.7489], ["Ti", "1a", 0.4881, 0, 0.4868], ["Ti", "1a", 0.7526, 0, 0.2481], ["Ti", "1b", 0.2358, 0.5, 0.246], ["Ti", "1b", 0.48, 0.5, 0.9934], ["Ti", "1b", 0.7389, 0.5, 0.7446], ["Ti", "1b", 0.9893, 0.5, 0.4869], ["Co", "1a", 0.0566, 0, 0.1851], ["Co", "1a", 0.2997, 0, 0.9334], ["Co", "1a", 0.8048, 0, 0.4281], ["Co", "1b", 0.3011, 0.5, 0.4268], ["Rh", "1a", 0.5505, 0, 0.6794], ["Rh", "1b", 0.052, 0.5, 0.681], ["Rh", "1b", 0.555, 0.5, 0.1831], ["Rh", "1b", 0.8036, 0.5, 0.9345], ["As", "1a", 0.1178, 0, 0.3683], ["As", "1a", 0.3564, 0, 0.1178], ["As", "1a", 0.6037, 0, 0.8719], ["As", "1a", 0.8619, 0, 0.6089], ["As", "1b", 0.1236, 0.5, 0.8731], ["As", "1b", 0.3599, 0.5, 0.6081], ["As", "1b", 0.6179, 0.5, 0.3731], ["As", "1b", 0.8788, 0.5, 0.1252]], "relaxed_in": "r²SCAN", "starting_structure": "a calculated one from the Open Quantum Materials Database"}, "ground_state": {"method": "r²SCAN", "program": "dft", "energy_above_hull_meV_per_atom": 17, "magnetic_order": "none"}, "notes_on_the_results": {"notes": ["The remaining notes are on the crystal's structure and ground state.", "At its size, the gap in r²SCAN is typically 20 to 40% too narrow, by our tests, and can be under half the real one."]}, "run_times": {"this_property": ["r²SCAN relaxation in a fixed cell for the elastic constants, 8 runs (24 atoms, 60 k-points, 4 steps): 69 s to 2.5 min each on 16 vCPUs (Intel Xeon), summing to 15 min."]}}